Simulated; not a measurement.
{"formula": "Sc6NiRh2", "space_group": "Fmmm", "property": "magnetic ground state among collinear orders", "method": {"name": "r²SCAN", "program": "dft", "known_error": "On metals of V to Ni other than oxides and halides in our tests, it told rightly whether a magnet has a net moment or is an antiferromagnet in 82 of 96, made strong magnets' net moments 14% too large on average, and gave moments to 13 of 22 that have no magnetic order. Its competing phases and elements may have used any of our builds. Put on one zero, their energies agreed within 0.13 meV per atom in nine of ten, but about one magnetic run in fifty ended in another state."}, "notes": ["The moments are spins alone, and a site's is that within a sphere whose radius is about 0.4 of its atom's shortest bond.", "A label such as Sc1 counts that element's sites, in the structure's order.", "The polarisation is averaged over about 0.1 eV.", "Moments that are too large can reverse the polarisation's sign, as they do in iron.", "In our tests r²SCAN made most magnetic metals' net moments too large, a few by over half. A weak moment can be several times too large, and even a large one may not be real."], "caution": "Some of these results are doubtful; see the notes after them.", "values": {"magnetic_order": "ferromagnetic", "kind_of_order_is_decided_in_this_method": true, "net_moment_μB_per_formula_unit": 3.42, "magnetisation_T": 0.23, "site_moments_μB": {"Sc1": 0.26, "Sc2": 0.23, "Ni": 0.49, "Rh": 0.16}, "spin_polarisation_at_fermi_level_percent": 28, "list_of_orders": [{"order": "parallel spins", "energy_meV_per_magnetic_atom": 0}, {"order": "spins opposed in none of the Ni–Sc2 pairs at 2.77 Å, none of the Ni–Sc1 pairs at 2.77 Å, half of the Sc2–Sc2 pairs at 3.27 Å, none of the Ni–Ni pairs at 5.90 Å and all at 7.28 Å", "energy_meV_per_magnetic_atom": 38}, {"order": "spins opposed in none of the Ni–Sc2 pairs at 2.77 Å, half of the Ni–Sc1 pairs at 2.77 Å, half of the Sc2–Sc2 pairs at 3.27 Å, half of the Ni–Ni pairs at 5.90 Å and half at 7.28 Å (0.3 μB on Ni)", "energy_meV_per_magnetic_atom": 76}]}, "structure": {"cell": {"a": 4.597, "b": 10.877, "c": 13.808}, "sites": [["Sc", "8h", 0, 0.3577, 0], ["Sc", "16m", 0, 0.1425, 0.166], ["Ni", "4a", 0, 0, 0], ["Rh", "8i", 0, 0, 0.3336]], "relaxed_in": "r²SCAN", "starting_structure": "a calculated one from the Alexandria database"}, "ground_state": {"method": "r²SCAN", "program": "dft", "energy_above_hull_meV_per_atom": 67}, "notes_on_the_results": {"notes": ["By their coarse meshes of k-points, the list's energies can be several meV off.", "This is the lowest state found from 21 collinear starts. The list's distances and energies, per magnetic atom, are from rougher runs with fewer k-points, on the structure relaxed from parallel spins. With the two compared states relaxed and with the full k-points, the best other state lies 13.5 meV per magnetic atom higher. Most of the moment lies outside the spheres of the atoms that count as magnetic, so these energies aren't couplings between those atoms' spins. The list leaves out further states, from +96 up. The atoms that count as magnetic here are 1/3 of the Sc and all of the Ni."]}}